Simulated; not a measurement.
{"formula": "Sc2FeRu4RhB2", "space_group": "P4/mbm", "property": "magnetocrystalline anisotropy and orbital moments", "method": {"name": "r²SCAN with spin–orbit coupling, in the projected form, by second variation, summed by tetrahedra, without the spins' canting", "program": "dft", "known_error": "On 20 ferromagnetic metals in our tests, given their measured structures and orders, it had the measured easy direction for 16 and the anisotropy constant within a factor of two for 10, but another order can reverse its sign. r²SCAN has no unique form for spins that can tilt. On 60 random magnets with small cells, in the DFT code but with smearing, older PAW data and coarser k-meshes, the spin–orbit part in its multicollinear form, which we trust less, differed from the projected form's by a median of 21%, and had the other sign for 6."}, "notes": ["These values belong to the calculated collinear order, which may well not be the real one, and another order would have others.", "The anisotropy is for 0 K, and includes the dipolar energy. We haven't tested the orbital moments against measurements.", "The remaining notes are on the crystal's structure and ground state.", "r²SCAN puts the magnetic metals Cr, Fe and Co too low in energy beside many of their compounds, so one that has been made can seem unstable, most of all where that element is among its competing phases.", "r²SCAN can give a metal moments that are too large, or that the real one lacks, and can choose the wrong order."], "values": {"anisotropy_constant_MJ_per_m3": -1.06, "anisotropy_energy_meV_per_magnetic_atom": -0.85, "easy_plane_at_right_angles_to": "c", "direction_is_clear_of_the_k_point_error": true, "orbital_moments_μB": {"spins along c": {"Fe": 0.055, "Ru": 0.004}, "spins along a": {"Fe": 0.056, "Ru": 0.003}}}, "structure": {"cell": {"a": 9.27, "c": 3.012}, "sites": [["Sc", "4g", 0.1762, 0.6762, 0], ["Fe", "2a", 0, 0, 0], ["Ru", "8j", 0.0702, 0.2142, 0.5], ["Rh", "2c", 0, 0.5, 0.5], ["B", "4g", 0.3724, 0.8724, 0]], "relaxed_in": "r²SCAN", "starting_structure": "a calculated one from the Materials Project"}, "ground_state": {"method": "r²SCAN", "program": "dft", "energy_above_hull_meV_per_atom": 23, "magnetic_order": "antiferromagnetic"}, "notes_on_the_results": {"notes": ["In the calculated order, spins are parallel out to 6.02 Å, and opposed in all of the Fe–Fe pairs at 6.56 Å and in all at 7.21 Å. The real crystal's pattern can be another.", "Spin–orbit coupling is added to the collinear state by second variation. In r²SCAN the spin moments within atomic spheres are Fe ±3.04, Ru ±0.12 μB.", "The spins lie in the plane at right angles to c. Along c they cost 0.85 meV per magnetic atom more, so K = −1.06 MJ/m³, to within about 0.09 from the k-points and how they are summed.", "In meV per magnetic atom, the energy along a less that along c is made of −0.77 from spin–orbit coupling in second variation with smearing, −0.14 from removing the smearing and +0.06 from the dipolar fields between the atoms (without a sample's shape). Half the change in each element's spin–orbit energy is Sc +0.01, Fe −0.05, Ru −0.65, Rh −0.03, B +0.00. That splits what two elements cause together equally between them, and would add up to the first part if second order were exact.", "Orbital moments are means over a site's atoms, projected on orthogonalised (Löwdin) atomic orbitals, in second variation, and positive where parallel to the atom's spin.", "The dipolar part is summed over the spin density of the run without spin–orbit coupling. It leaves out each atom's field on itself, taking an atom to be all the points that lie nearest to it.", "In its projected form, r²SCAN sees the spin density only along the direction that is being tested, so a tilt of the spins away from that direction has no exchange field. Symmetry lets the spins cant when they lie along some of these directions. The projected form leaves out the energy of that canting, which can exceed the whole anisotropy, and reverse its sign.", "The finest k-mesh has 4,374 points. The directions' energies are summed on it by tetrahedra, which have no smearing but converge more slowly with the k-mesh. The density, the spin and orbital moments and the elements' shares have a Gaussian smearing of 0.1 eV. The PAW data and the cutoff, of 561 eV, are the defaults of the DFT code."]}, "run_times": {"this_property": ["r²SCAN single point (20 atoms, 162 k-points, spin-polarised): 26 s on 8 vCPUs (Intel Xeon).", "NumPy and SciPy, dipolar sum over the spin density: 11 s on 8 vCPUs (Intel Xeon).", "r²SCAN single point with force-theorem magnetic anisotropy, continued from the converged state, 2 runs (20 atoms, 162 k-points, spin-polarised): 6.7 min (1,296-point k-mesh for the non-self-consistent bands) and 17 min (4,374-point k-mesh for the non-self-consistent bands) on 8 vCPUs (Intel Xeon).", "Together these used 3.2 vCPU-hours."]}}